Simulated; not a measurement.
{"formula": "CsTl2AcBr6", "space_group": "R3", "property": "Bader charges", "method": {"name": "r²SCAN+rVV10, with Bader's analysis of the density", "program": "our DFT code", "known_error": "In our tests on over 100 crystals, our DFT code's and VASP's mean charges of an element differed by 0.01 e in the median, and by about 0.3 e at most, in perchlorates, where our DFT code's match a calculation with all the electrons."}, "notes": ["A Bader charge is not an oxidation state: in a salt it's usually smaller, and in an alloy it also counts how the atoms share the space.", "Our own script averages the atoms' charges, and gives any maximum of the density on a bond between two like atoms of a non-metal or metalloid to those atoms.", "The values leave out spin–orbit coupling.", "The remaining notes are on the crystal's structure and ground state.", "Without spin–orbit coupling, the gap in r²SCAN+rVV10 of a halide of Tl or Pb is typically about 10% too narrow.", "With spin–orbit coupling a gap in r²SCAN+rVV10 is usually too narrow, so it needn't be nearer the real one than the gap without."], "caution": "The crystal's structure or ground state is in some doubt; see the notes after the results.", "structure": {"cell": {"a": 8.459, "c": 20.473}, "sites": [["Cs", "3a", 0, 0, 0], ["Tl", "3a", 0, 0, 0.219], ["Tl", "3a", 0, 0, 0.7399], ["Ac", "3a", 0, 0, 0.5266], ["Br", "9b", 0.0429, 0.7071, 0.1211], ["Br", "9b", 0.0882, 0.3758, 0.292]], "relaxed_in": "r²SCAN+rVV10", "starting_structure": "a calculated one from the Alexandria database"}, "values": {"mean_charges_e": {"Cs": 0.86, "Tl": 0.69, "Ac": 2.17, "Br": -0.73}, "mean_basin_volumes_Å3": {"Cs": 39.5, "Tl": 33.8, "Ac": 26.3, "Br": 43.9}}, "ground_state": {"method": "r²SCAN+rVV10", "program": "our DFT code", "energy_above_hull_meV_per_atom": 90, "magnetic_order": "none"}, "notes_on_the_results": {"notes": ["The basins leave out 6% of the cell, where the density is under 0.001 electrons per bohr³.", "The remaining notes are on the crystal's structure and ground state.", "The crystal's relaxation moved far from the starting structure."]}, "run_times": {"this_property": ["Our DFT code, r²SCAN+rVV10 single point with Bader charges (10 atoms, 98 k-points): 79 s on 4 vCPUs (Intel Xeon)."]}}